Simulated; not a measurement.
{"formula": "HgSe", "space_group": "Fm-3m", "property": "electron–phonon coupling and superconductivity", "method": {"name": "An attempt at harmonic phonons and their coupling to the electrons by linear response in r²SCAN, without spin–orbit coupling", "program": "dft", "known_error": "In our tests, several metals that have been made had an imaginary phonon in PBEsol, and of the 48 that didn't, three had one in r²SCAN."}, "notes": ["The remaining notes are on the crystal's structure and ground state.", "A real form can lie above another if it is made at high pressure or temperature. DFT can also misrank two forms, as r²SCAN puts rutile above anatase, and hcp Co above bcc."], "caution": "The crystal's structure or ground state is in some doubt; see the notes after the results.", "structure": {"cell": {"a": 5.738}, "sites": [["Hg", "4a", 0, 0, 0], ["Se", "4b", 0.5, 0.5, 0.5]], "relaxed_in": "r²SCAN", "starting_structure": "a calculated one from the Materials Project"}, "values": {"electron_phonon_coupling_lambda": null, "superconducting_temperature_K": null}, "ground_state": {"method": "r²SCAN", "program": "dft", "energy_above_hull_meV_per_atom": 144, "magnetic_order": "none"}, "notes_on_the_results": {"notes": ["No value is given. In r²SCAN it has an imaginary harmonic phonon, of 8.1i meV at q = (0.33, 0.33, 0.33) in the reciprocal axes of the cell that is given. The crystal may distort, or be held by its atoms' own motion, or the functional may be wrong. Over the two modes of that frequency, Se has 99% of the atoms' mean square displacement. Of the mean square motion between Se and its nearest neighbours (Hg), 33% is along the bonds and the rest across them. Spin–orbit coupling is left out, which may matter with Hg.", "The remaining notes are on the crystal's structure and ground state.", "The crystal lies 144 meV per atom above another structure of this formula, one from the Materials Project in space group P3_221.", "Another structure of this formula, a measured one (COD 9000047) in space group F-43m, lies 139 meV per atom below the crystal."]}, "run_times": {"this_property": ["r²SCAN single point (2 atoms, 6×6×6 k-mesh): 5 s on 4 vCPUs (AMD EPYC).", "r²SCAN relaxation, 2 runs (2 atoms, 2 steps): 6 s (12×12×12 k-mesh) and 8 s (16×16×16 k-mesh) on 4 vCPUs (AMD EPYC).", "r²SCAN DFPT electron–phonon coupling with its ground state, Boltzmann resistivity and Eliashberg equations, stopped early after an imaginary phonon (2 atoms, 9×9×9 k-mesh, 3×3×3 q-mesh): 17 s on 16 vCPUs (AMD EPYC).", "Together these used 5.8 vCPU-minutes."]}}